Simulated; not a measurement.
{"formula": "K2Cu3As4O12", "space_group": "C2/m", "property": "effective masses", "method": {"name": "r²SCAN without spin–orbit coupling or phonons, as the bare bands' conductivity masses, averaged over each edge's carriers at 300 K", "program": "The DFT code and BoltzTraP2 26.3.1", "known_error": "We have no test on magnets or on bands as narrow as its electrons' and holes', whose masses depend strongly on the functional, and whose real carriers often hop as small polarons."}, "notes": ["A carrier's mass is the harmonic mean over directions.", "The distance to the next band is the least at one k-point, among the states within 0.1 eV of the edge.", "The masses are averaged over magnetic domains.", "The moments are held in their order, which a real crystal may have lost at 300 K. Another order, even of nearly the same energy, can halve or double a heavy mass.", "Values are capped at 50 mₑ. A heavier mass is only rough, and the interpolation's noise can make it far too light.", "The remaining notes are on the crystal's structure and ground state.", "r²SCAN can choose the wrong magnetic order, or give one to a crystal that really has none."], "caution": "Some of these results are doubtful; see the notes after them.", "structure": {"cell": {"a": 10.397, "b": 5.38, "c": 11.302, "beta": 111.16}, "sites": [["K", "4i", 0.3605, 0, 0.5758], ["Cu", "2a", 0, 0, 0], ["Cu", "4i", 0.2357, 0, 0.2411], ["As", "4i", 0.0811, 0, 0.6915], ["As", "4i", 0.3273, 0, 0.9559], ["O", "4i", 0.0896, 0, 0.358], ["O", "4i", 0.1433, 0, 0.8583], ["O", "8j", 0.1217, 0.2443, 0.1164], ["O", "8j", 0.1455, 0.2551, 0.6457]], "relaxed_in": "r²SCAN", "starting_structure": "a measured one from the Crystallography Open Database"}, "values": {"electron_mass_mₑ": 7.0, "electron_masses_by_direction_mₑ": {"along b": 2.8, "at 3° from a": 14, "at 3° from the normal to the ab plane": "over 50"}, "electron_density_of_states_mass_mₑ": 6.3, "effective_density_of_conduction_states_at_300_K_per_cm3": 4e+20, "distance_to_the_next_conduction_band_of_its_spin_eV": 0.16, "hole_mass_mₑ": 4.6, "hole_masses_by_direction_mₑ": {"along b": 1.9, "at 7° from a": 10, "at 7° from the normal to the ab plane": 31}, "hole_density_of_states_mass_mₑ": 7.5, "effective_density_of_valence_states_at_300_K_per_cm3": 5.2e+20, "distance_to_the_next_valence_band_of_its_spin_eV": 0.0}, "ground_state": {"method": "r²SCAN", "program": "dft", "energy_above_hull_meV_per_atom": 0, "magnetic_order": "antiferromagnetic"}, "notes_on_the_results": {"notes": ["Electrons: 2.83 mₑ along b, 14.5 at 3° from a and 150 at 3° from the normal to the ab plane, with a harmonic mean of 6.99. Their density-of-states mass, with all bands and valleys, is 6.31 mₑ. At the edge's own wavevector, the next band of its spin lies 0.24 eV higher. Among the states within 0.1 eV of the edge, that vertical distance falls to about 0.16 eV.", "The gap of these bands, 1.47 eV, is well under HSE06's, 3.58, but HSE06 can overstate the gaps of such compounds, so either may be the nearer.", "The magnetic cell is twice as large as the crystal's primitive cell. That folds the bands, so the next band can be the same one, brought from another wavevector.", "The remaining notes are on the crystal's structure and ground state.", "Without a U, the gap in r²SCAN of a compound with moments on an open d shell can be several times too narrow."]}, "run_times": {"this_property": ["r²SCAN single point with band energies, 8 runs (42 atoms, 96 k-points, spin-polarised): from 1.9 min (bands at 50 k-points) to 3.4 min (bands at 152 k-points) on 16 vCPUs (AMD EPYC), summing to 22 min.", "BoltzTraP2, band interpolation and Boltzmann transport (42 atoms, 18 bands, 442 irreducible k-points): 7 s on 4 vCPUs (Intel Xeon).", "Together these used 6.0 vCPU-hours."]}}